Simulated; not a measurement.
{"formula": "ZnMnGa4Se8", "space_group": "P-4", "property": "dielectric response", "method": {"name": "r²SCAN+rVV10 finite displacements for the vibrations and the Born charges, by forces and Berry phases, and HSE06 perturbation theory for the electronic permittivity, at 0 K, in its magnetic order and averaged over that order's domains", "program": "dft", "known_error": "In our tests of this method on magnetic insulators in which HSE06 gave a value, most of them with a U, the electronic permittivity was typically 5% from the measured one (12 crystals, whose mean errors reached 10%), and the static one typically 7% (15, many measured at room temperature, whose mean errors reached 21%)."}, "notes": ["Perturbation theory here doesn't take r²SCAN with spin, so the electronic permittivity is HSE06's, on the same structure.", "The indices and the reflectance, at normal incidence, hold well below the gap and above the vibrations, and the polarisability is by Clausius and Mossotti's relation. A single permittivity is a mean over directions, and the single index and the reflectance follow from the mean electronic permittivity. The principal indices are listed lowest first, and the birefringence is their spread.", "Tensors have x along a and y in the plane of a and b, and a Born tensor is that of the atom at its site's listed position, with a row for each direction of the field. An element's sites are numbered in the structure's order.", "The listed frequencies are harmonic, at Γ and transverse, with each degenerate set given once. Stability away from Γ wasn't calculated.", "The static permittivity is for a cell that keeps its shape, so it leaves out any part from a piezoelectric strain.", "The remaining notes are on the crystal's structure and ground state.", "Without a U, the gap in r²SCAN+rVV10 of a compound with moments on an open d shell can be several times too narrow.", "r²SCAN+rVV10 can choose the wrong magnetic order, or give one to a crystal that really has none."], "structure": {"cell": {"a": 5.584, "c": 10.842}, "sites": [["Zn", "1a", 0, 0, 0], ["Mn", "1d", 0.5, 0.5, 0.5], ["Ga", "1b", 0, 0, 0.5], ["Ga", "1c", 0.5, 0.5, 0], ["Ga", "2g", 0, 0.5, 0.2478], ["Se", "4h", 0.2309, 0.2527, 0.6359], ["Se", "4h", 0.2423, 0.7345, 0.8678]], "relaxed_in": "r²SCAN+rVV10", "starting_structure": "a calculated one from the Materials Project"}, "values": {"static_permittivity": 9.28, "electronic_permittivity": 6.4, "ionic_permittivity": 2.88, "refractive_index": 2.53, "principal_refractive_indices": [2.52, 2.52, 2.548], "birefringence": 0.028, "reflectance_below_the_gap": 0.188, "electronic_polarisability_Å3_per_formula_unit": 51.9, "static_permittivity_tensor": [[9.06, 0, 0], [0, 9.06, 0], [0, 0, 9.71]], "electronic_permittivity_tensor": [[6.35, 0, 0], [0, 6.35, 0], [0, 0, 6.49]], "born_charges_e": [{"site": "Zn", "mean": 2.09, "tensor": [[2.22, -0.35, 0], [0.35, 2.22, 0], [0, 0, 1.82]]}, {"site": "Mn", "mean": 1.84, "tensor": [[1.96, -0.33, 0], [0.33, 1.96, 0], [0, 0, 1.61]]}, {"site": "Ga1", "mean": 2.65, "tensor": [[2.65, 0.54, 0], [-0.54, 2.65, 0], [0, 0, 2.65]]}, {"site": "Ga2", "mean": 2.61, "tensor": [[2.65, 0.6, 0], [-0.6, 2.65, 0], [0, 0, 2.52]]}, {"site": "Ga3", "mean": 2.63, "tensor": [[2.42, -0.23, 0], [0.27, 2.45, 0], [0, 0, 3.02]]}, {"site": "Se1", "mean": -1.79, "tensor": [[-1.91, -0.38, -0.5], [-0.41, -1.64, 0.4], [-0.47, 0.33, -1.84]]}, {"site": "Se2", "mean": -1.82, "tensor": [[-1.69, 0.39, 0.37], [0.4, -1.95, 0.45], [0.39, 0.42, -1.82]]}], "infrared_active_frequencies_cm-1": [62, 69, 76, 78, 88, 91, 94, 104, 123, 181, 193, 215, 220, 226, 236, 237, 238, 249, 255, 263, 272], "permittivity_that_each_adds": [0.0, 0.0, 0.01, 0.14, 0.03, 0.0, 0.03, 0.03, 0.27, 0.0, 0.29, 0.14, 0.15, 0.41, 0.3, 0.07, 0.54, 0.31, 0.14, 0.01, 0.0], "other_optical_frequencies_cm-1": [104, 138, 142, 184, 203, 205, 246], "highest_polar_longitudinal_frequency_cm-1": 277}, "ground_state": {"method": "r²SCAN+rVV10", "program": "dft", "energy_above_hull_meV_per_atom": 1, "magnetic_order": "antiferromagnetic"}, "notes_on_the_results": {"notes": ["Of the 2.88 that the ions add to the mean permittivity, 0.54 comes from the vibration at 238 cm⁻¹ (kinetic energy 50% Ga and 49% Se), 0.41 from that at 226 cm⁻¹ (53% Se and 46% Ga) and 0.31 from that at 249 cm⁻¹ (61% Ga and 38% Se). The lowest vibration that adds 0.1 or more is at 78 cm⁻¹ (62% Se, 18% Ga and 11% Zn), and adds 0.14. The polar vibrations' mean frequency, weighted by what each adds and taken over inverse squares, is 172 cm⁻¹.", "The lowest optical vibration's kinetic energy is 52% Se, 22% Ga, 15% Mn and 10% Zn, and the highest one's 50% Ga and 39% Se.", "For comparison, the crystal was relaxed again and calculated wholly in PBEsol, with a U of 3.9 eV on Mn, without dispersion forces. Its volume there is 0.3% smaller. Its gap on the k-mesh is then 1.54 eV. That gives a mean electronic permittivity of 7.73 and a static one of 10.7, with the lowest vibration at 59 cm⁻¹. That relaxation, and any run in PBEsol with phonons or Berry phases, count in this record's times, but not in its values."]}, "run_times": {"this_property": ["r²SCAN+rVV10 finite-difference Γ-point phonons with their ground state (28 atoms, 24 k-points, spin-polarised): 36 min on 16 vCPUs (AMD EPYC).", "r²SCAN+rVV10 single point with Berry-phase polarisation, 43 runs (28 atoms, 54 k-points, spin-polarised): 55 s to 1.9 min each on 16 vCPUs (AMD EPYC), summing to 59 min.", "HSE06 single point (28 atoms, 12 k-points, spin-polarised): 2.8 min on 16 vCPUs (AMD EPYC).", "HSE06 DFPT permittivity and Born charges with their ground state (28 atoms, 12 k-points, further k-points of its own for the field's response, spin-polarised): 2.2 h on 32 vCPUs (AMD EPYC).", "PBEsol+U single point (28 atoms, 16 k-points, spin-polarised): 41 s on 4 vCPUs (AMD EPYC).", "PBEsol+U single point (28 atoms, 64 k-points, spin-polarised): 43 s on 16 vCPUs (AMD EPYC).", "PBEsol+U relaxation (28 atoms, 16 k-points, spin-polarised, 5 steps): 28 s on 16 vCPUs (AMD EPYC).", "PBEsol+U single point with band energies, 2 runs (28 atoms, 64 k-points, spin-polarised): 47 s (bands at 5 k-points) and 85 s (bands at 50 k-points) on 16 vCPUs (AMD EPYC).", "PBEsol+U DFPT Γ-point phonons, permittivity and Born charges with their ground state (28 atoms, 24 k-points, further k-points of its own for the field's response, spin-polarised): 9.3 min on 16 vCPUs (AMD EPYC).", "Together these used 100 vCPU-hours."]}}